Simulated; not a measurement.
{"formula": "KUWO6", "space_group": "Imma", "property": "relaxed structure and formation energy", "method": {"name": "r²SCAN+U (U = 1 eV on uranium and 3 eV on W)", "program": "dft", "known_error": "On oxides and halides of Ce and uranium in our tests, it missed measured formation enthalpies by 0.04 eV per atom on average."}, "notes": ["A learned potential took the relaxation's first steps, and DFT finished it. No distortion of lower symmetry was looked for, except any that an order of spins or orbitals brings, so the crystal may be unstable against one.", "The values with spin–orbit coupling rest on a further run, with no atom moved and the spins started along c. All the others leave it out.", "The hull is built from a list of measured and predicted phases of these elements, in the same method. Most of those were relaxed by a learned potential and then loosely by DFT, which in a few left the potential's cell as it was.", "The energies of the metals with a U, and of O₂, F₂ and Cl₂, each have a shift that is fitted to measured formation enthalpies.", "A label such as O1 counts that element's sites, in the structure's order.", "The formation energy is relative to bcc K, uranium's fitted energy, W's fitted energy and O₂'s fitted energy.", "Our list of phases has no other structure of this formula, so none was compared.", "The moments on uranium are the spins alone, without the orbital moment, which opposes the spin and is usually as large or larger. The real moments on uranium, and their order, may be quite different, or they may vanish.", "Uranium has no stable isotope, so this crystal is radioactive.", "Its gap is called direct or indirect in the zone of the magnetic cell, which is twice as large as the crystal's primitive cell and folds its bands.", "The formation energy isn't corrected for spin–orbit coupling.", "In our tests on UO₂, CeO₂ and CeF₃, the gap in r²SCAN+U was about 1 to 3 eV too narrow (against the measured gaps in Chen and Kaltsoyannis, J. Phys. Chem. C 126, 11426, 2022; Lukens et al., Chemical Science, 2023; and Itoh et al., Journal of Luminescence, 2009).", "With spin–orbit coupling a gap in r²SCAN+U is usually too narrow, so it needn't be nearer the real one than the gap without.", "r²SCAN+U can choose the wrong magnetic order, or give one to a crystal that really has none."], "caution": "Some of these results are doubtful; see the notes after them.", "structure": {"cell": {"a": 7.398, "b": 7.738, "c": 10.869}, "sites": [["K", "4e", 0, 0.25, 0.6509], ["U", "4a", 0, 0, 0], ["W", "4c", 0.25, 0.25, 0.25], ["O", "4e", 0, 0.25, 0.2947], ["O", "4e", 0, 0.25, 0.9191], ["O", "16j", 0.205, 0.074, 0.131]], "relaxed_in": "r²SCAN+U (U = 1 eV on uranium and 3 eV on W)", "before_relaxation": {"source": "a calculated one from the Alexandria database", "space_group": "Imma", "cell": {"a": 7.502, "b": 7.79, "c": 10.962}, "sites": [["K", "4e", 0, 0.25, 0.6491], ["U", "4a", 0, 0, 0], ["W", "4c", 0.25, 0.25, 0.25], ["O", "4e", 0, 0.25, 0.2978], ["O", "4e", 0, 0.25, 0.9211], ["O", "16j", 0.2027, 0.0718, 0.1301]]}}, "values": {"formation_energy_eV_per_atom": -2.71, "energy_above_hull_meV_per_atom": 60, "band_gap_eV": 1.56, "gap_is_direct": true, "least_direct_gap_eV": 1.56, "density_g_per_cm3": 5.95, "volume_Å3_per_atom": 17.29, "magnetic_order": "antiferromagnetic", "kind_of_order_is_decided_in_this_method": true, "net_moment_μB_per_formula_unit": 0.0, "band_gap_with_spin_orbit_eV": 1.31, "dimensions_of_bonding": 3, "is_polar": false, "nearest_neighbours_Å": {"W–O": 1.91, "U–O": 2.12, "K–O": 2.92}, "neighbours": {"K": "5 O (1 at 2.92 and 4 at 3.33 Å) [KO₅ square pyramid; 7 more O at 3.77 to 3.87 Å]", "U": "6 O (2 at 2.12 and 4 at 2.16 Å) [UO₆ octahedron]", "W": "6 O at 1.91 Å [WO₆ octahedron]", "O1": "2 W at 1.91 Å (151° apart)", "O2": "2 U at 2.12 Å (131° apart) and 1 K at 2.92 Å", "O3": "1 W at 1.91 Å, 1 U at 2.16 Å and 1 K at 3.33 Å"}, "shortest_distances_of_other_pairs_Å": {"W–W": 3.7, "U–W": 3.81, "U–U": 3.87}, "lowest_mixture_of_other_formulas": [{"formula": "K2W2O7", "space_group": "P2_1/c", "share_of_atoms": 0.611, "formation_energy_eV_per_atom": -2.32, "structure_is_from": "the Materials Project"}, {"formula": "U2O5", "space_group": "C2/c", "share_of_atoms": 0.389, "formation_energy_eV_per_atom": -3.477, "structure_is_by_analogy": true}], "energy_above_that_mixture_meV_per_atom": 60}, "notes_on_the_results": {"notes": ["Through its 6 O, U shares corners with 2 U (U–O–U 131°) and 4 W. Through its 6 O, W shares corners with 4 U and 2 W (W–O–W 151°). That count leaves out K.", "Occupations of the f and d shells' natural orbitals, out of 1 for each spin, with U = 1 eV on uranium and 3 eV on W: U, majority 1.00, 0.24, 0.21, 0.20, 0.08 × 2, 0.07 and minority 0.18, 0.16, 0.15, 0.08 × 2, 0.07, 0.00; W, 0.40, 0.39, 0.33 × 2, 0.32 in both spins. These 5f orbitals are found without spin–orbit coupling, which would mix them, so the real states are combinations of them.", "The electrons with a U may settle in several states, and this is the lowest that a search found in this cell.", "Its band edges weren't searched for again with spin–orbit coupling, so its gap with that may be too wide."]}, "run_times": {"relaxation_and_ground_state": ["The learned potential PET-OMat, first guess at the structure, which DFT may not use (18 atoms): 8 s on 4 vCPUs (AMD EPYC).", "r²SCAN+U single point, 11 runs: from 25 s (18 atoms, 3×3×3 k-mesh, light settings) to 2.4 min (36 atoms, 16 k-points, spin-polarised, light settings) on 4 vCPUs, summing to 11 min.", "r²SCAN+U single point, 7 runs (spin-polarised): from 25 s (36 atoms, 16 k-points, light settings) to 2.5 min (36 atoms, 64 k-points) on 16 vCPUs (Intel Xeon), summing to 6.2 min.", "r²SCAN+U search for the lowest filling of the orbitals, 2 runs (spin-polarised, light settings): 58 s (36 atoms, 4 k-points) and 3.2 min (18 atoms, 2×2×2 k-mesh) on 4 vCPUs (Intel Xeon).", "r²SCAN+U relaxation (18 atoms, 3×3×3 k-mesh, spin-polarised, 8 steps): 2.1 min on 16 vCPUs (Intel Xeon).", "r²SCAN+U single point with band energies, 5 runs (36 atoms, spin-polarised): from 47 s (18 k-points, bands at 12 k-points) to 84 s (64 k-points, bands at 38 k-points) on 16 vCPUs, summing to 5.3 min.", "r²SCAN+U+SOC single point with band energies (36 atoms, 18 k-points, bands at 12 k-points): 6.4 min on 16 vCPUs (Intel Xeon).", "Together these used 6.4 vCPU-hours."]}}